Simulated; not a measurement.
{"step": "Ru(C2H5)Cp(CO)2* → Ru(C2H4)Cp(CO)2* + H*", "covered_by": "O*, 8 in the cell, or 5.0 a nm²", "abbreviations": {"Cp": "cyclopentadienyl, C5H5"}, "face": "Ru(0001)", "about": "Part of a network of reactions for the thermal atomic layer deposition of Ru on itself. The slab was cut from the crystal at rev-vdW-DF2's lattice (a = 2.711, c = 4.276 Å), and is 6.4 Å thick, with its lowest 50% of atoms held. In rev-vdW-DF2's tests of this slab with Cl, CO and an adatom, a finer k-mesh than the energies' moved an energy of adsorption by up to 0.01 eV (0.5%), a wider cell (where the site was the same) by 0.01 eV (0.6%), and more held layers by 0.07 eV (3.3%), where the percentages are of those energies' mean size.", "method": "Plane-wave PAW DFT in our DFT code. rev-vdW-DF2 made the structures and vibrations, from starts that learned potentials proposed, and r²SCAN+rVV10, optB88-vdW and RPBE are single points on those structures. optB88-vdW is close kin to rev-vdW-DF2, so their agreement shows little. RPBE has no dispersion, so it binds large fragments too weakly, to the slab and to each other. A star marks what is adsorbed. Energies are electronic, with no zero-point energy unless they say so. PET-MAD ran with D3 dispersion. The slab is Ru100, with its lowest 50 atoms held, in a cell of 1.59 nm² by 25 Å, with a dipole correction. Its k-mesh is 2×2 shifted for structures and 3×3 shifted for energies, which are extrapolated from a Gaussian smearing of 0.2 eV. Each energy had a search for lower electronic states. rev-vdW-DF2's also tested for a magnet, and the other methods have spin only where it found one. In a bond or a structure the slab's atoms are marked (s) and the layer's (l), and z is from the slab's highest atom under the layer alone. Atoms count as bonded within 1.22 times the sum of their covalent radii plus 0.1 Å, and hollows of different stacking aren't told apart. Wavenumbers are with the slab held still, so by the reduced mass the stretch of a bond to one of its atoms is too low, by up to about half where that atom is much the lighter. The layer is held still too, so the stretch of a heavy atom's bond to one of its light atoms can be several times too low. The layer's copies are spectators, and whatever the equation names is added to them. Every structure has that same count, which stay whole on the slab but are arranged anew, and its energy is taken against the layer alone, as its own search arranged it, which needn't be the lowest way. What is added can squeeze the spectators into the rest of a small cell, which can cost more than on a wide face at this coverage. Only a metal atom that is added, bare or in a complex, may bond to spectators, and not if one of its ligands is their like. Any other bond to one counts as another species, and so as another step. Whether such a layer would form, or last at a process's temperature, isn't tested here. Each reactant and product is at its lowest found, in a cell of its own with the whole layer. But Ru(C2H5)Cp(CO)2* was sought by landing the free molecule, so a lower form may lie behind a barrier. A path may pass through such a form, and the values still count from the given one.", "the_layer_alone_in_rev-vdW-DF2": {"copies_by_their_bonds": {"O to 3 Ru": 8}}, "search": "The learned potential PET-MAD began 18 scans and 40 guesses with the bonds half made, tried tops in 112 further arrangements of the spectators, and refined the lowest. DFT tried 3 of its lowest paths, and a lower one may exist. Moves between sites, of the spectators too, are taken to be faster than the step.", "known_errors": ["Against 15 barriers of small molecules on Ru, Rh, Ir and NiAl, derived from measurements (three are those of functionals that match molecular beams, one of them RPBE), the mean absolute error was 0.41 eV (46% of the mean size) in rev-vdW-DF2, 0.50 (55%) in r²SCAN+rVV10, 0.35 (39%) in optB88-vdW and 0.16 (18%) in RPBE. On average rev-vdW-DF2 put the 7 from the gas 0.56 eV (77%) too low, the 5 splittings on the surface 0.29 eV (31%) too low and the 3 recombinations 0.28 eV (22%) too high. In rev-vdW-DF2, 29 differences between them of over 0.2 eV (0.87 on average) were 58% off, and 86% had the right sign. So rev-vdW-DF2 missed our pass mark (0.2 eV and 25%, with differences under 50% off and 85% right in sign). RPBE met it. Trends between faces are barely tested. No measured case had a halogen, a precursor or a large ligand, or was on Mo or a silicide.", "In all 26 whole reactions that were checked against tabulated enthalpies (of metal halides, carbonyls and RuO₄), all four methods put the way from the gaseous precursor to the film too far uphill, by a mean 1.6 to 1.9 eV a molecule (47% to 57% of the mean size). Their spread doesn't show this error, and how it's shared among the steps is unknown.", "That check is of clean faces. Among spectators only two values were checked, water's binding among O on Ru and CO's barrier to burning among O on Rh (with 0.44 of a layer, against the measured 0.5), and the mean absolute error was 0.18 eV (20% of the mean size) in rev-vdW-DF2, 0.33 (37%) in r²SCAN+rVV10, 0.18 (21%) in optB88-vdW and 0.27 (30%) in RPBE. These are too few for a pass.", "A lower arrangement may exist. A fragment that is no step's reactant has seldom had such a start.", "Of 161 random states and tops on covered faces, a search twice as long from another seed found one lower by over 0.1 eV for 29 (18%), by 1.12 eV at most, and only a higher one for 25. It found one for 1 of the 2 that had none.", "In 14 random cases with no spin in the narrower cells, VASP's r²SCAN+rVV10 gave the saddles' heights over their two ends within 0.008 eV of this program's on average (1.0% of their mean size), and 0.04 eV at worst."], "outcome": "The top is a saddle that was converged on DFT's forces, with a negative curvature along its mode. DFT relaxations from its two sides gave the structures before and after it. Those could stop at 0.05 eV/Å, so either may be a shelf and no true minimum.", "top_above_the_reactants_eV": {"covered": {"rev-vdW-DF2": 0.87, "r²SCAN+rVV10": 0.87, "optB88-vdW": 1.0, "RPBE": 1.2, "range": "0.33 eV, 34% of their mean size (0.13 eV without RPBE)"}, "clean": {"rev-vdW-DF2": 0.7, "r²SCAN+rVV10": 0.72, "optB88-vdW": 0.76, "RPBE": 0.98}}, "top_above_the_free_molecule_eV": {"covered": {"rev-vdW-DF2": -1.39, "r²SCAN+rVV10": -1.8, "optB88-vdW": -1.16, "RPBE": 1.52, "range": "3.32 eV, 226% of their mean size (0.64 eV without RPBE)", "signs": "differ, but only by RPBE's"}, "clean": {"rev-vdW-DF2": -2.11, "r²SCAN+rVV10": -2.6, "optB88-vdW": -1.88, "RPBE": 0.64}}, "rise_of_the_top_from_the_clean_face_eV": {"rev-vdW-DF2": 0.72, "r²SCAN+rVV10": 0.8, "optB88-vdW": 0.72, "RPBE": 0.88, "range": "0.16 eV, 21% of their mean size (0.08 eV without RPBE)", "signs": "agree"}, "entrance": "PET-MAD pressed the molecule through the layer onto the slab and lifted it off in several ways, and DFT relaxed only the highest point of the lowest one or two, with the height of its centre held and springs that keep its bonds from stretching far, which can raise it. A point whose layer then moved by over 0.8 Å is passed over, so the easiest way in may be lower. It lay 3.8 Å from the slab, and at -0.27 eV against the free molecule in rev-vdW-DF2. So no clear barrier over the gas was seen, but the potential may hide one further in.", "rates": {"about": "By transition-state theory, at kT/h over the highest in free energy of the top and the two sides, with no tunnelling, diffusion or count of equivalent paths. Where two fragments meet, a constant is per site, and is to be multiplied by both coverages. The adsorbate's atoms vibrate harmonically on a rigid slab, with imaginary modes and those under 50 cm⁻¹ raised to that, which understates the entropy of what is loosely bound. They leave out the layer's own vibrations and the entropy of its arrangements. The products apart have no energy here, so no rise to them is counted.", "°C": [200, 300, 400], "forward": {"rev-vdW-DF2_zero_point_change_to_the_top_eV": -0.16, "rev-vdW-DF2_prefactor_over_the_top_at_300_°C_per_s": "5.3e+11", "log10_rate_constant_per_s": {"rev-vdW-DF2": [4.1, 5.5, 6.4], "r²SCAN+rVV10": [4.1, 5.5, 6.4], "optB88-vdW": [2.7, 4.3, 5.4], "RPBE": [0.5, 2.5, 3.9], "range": [3.6, 3.0, 2.5], "range_without_RPBE": [1.4, 1.2, 1.0]}}, "from_the_gas": {"about": "Of an ideal gas that is trapped at every collision, and then either leaves or takes this step, on 15 sites a nm². It assumes a free way to where the path begins, which may be a ready hole in the layer, so the real chance may be orders of magnitude lower.", "collisions_per_site_and_s_at_10_Pa": [5100.0, 4600.0, 4300.0], "log10_chance_per_collision_if_the_way_in_is_free": {"rev-vdW-DF2": [0.0, 0.0, 0.0], "r²SCAN+rVV10": [0.0, 0.0, 0.0], "optB88-vdW": [0.0, 0.0, 0.0], "RPBE": [-22.5, -19.8, -17.9], "range": [22.5, 19.8, 17.9], "range_without_RPBE": [0.0, 0.0, 0.0]}}}, "in_rev-vdW-DF2": {"apart": {"Ru(C2H5)Cp(CO)2*": "Ru to 3 Ru; C to 3 Ru; O to 1 Ru; C to 1 Ru"}, "along_the_path": {"before": {"eV_against_the_top_on_the_structures_mesh": -0.58, "parting_C5–H6_Å": 1.14, "bonded": "Ru to 2 Ru; H to 1 Ru; C to 1 Ru; O to 1 Ru (×2); C to 3 Ru"}, "top": {"eV_against_the_top_on_the_structures_mesh": 0.0, "parting_C5–H6_Å": 1.6, "bonded": "Ru to 2 Ru; C to 1 Ru (×2); H to 1 Ru; O to 1 Ru (×2); C to 3 Ru"}, "after": {"eV_against_the_top_on_the_structures_mesh": -0.43, "parting_C5–H6_Å": 2.45, "bonded": "Ru to 2 Ru; C to 1 Ru; H to 3 Ru; C to 2 Ru; O to 1 Ru (×2); C to 3 Ru"}}, "at_the_top": {"bonds_to_the_slab_Å": {"Ru1–Ru(s)": [2.79, 2.88], "C5–Ru(s)": [2.28], "H6–Ru(s)": [1.68], "C19–Ru(s)": [1.97], "O20–Ru(s)": [2.34], "C21–Ru(s)": [2.07, 2.11, 2.3], "O22–Ru(s)": [2.16]}, "own_bonds_Å": {"Ru1–C2": 2.21, "C2–C5": 1.51, "Ru1–C9": 2.32, "Ru1–C11": 2.31, "C9–C11": 1.43, "Ru1–C13": 2.25, "C11–C13": 1.42, "Ru1–C15": 2.21, "C13–C15": 1.43, "Ru1–C17": 2.25, "C9–C17": 1.42, "C15–C17": 1.44, "Ru1–C19": 2.03, "C19–O20": 1.23, "Ru1–C21": 2.11, "C21–O22": 1.26}, "bader_charge_e": -0.68, "bader_charges_e": {"Ru1": 0.69, "C2": -0.13, "C5": -0.16, "C9": -0.07, "C11": -0.08, "C13": -0.08, "C15": -0.1, "C17": -0.07, "C19": 0.58, "O20": -1.1, "C21": 0.33, "O22": -1.05}, "work_function_eV": {"the_layer_alone": 5.69, "with_it": 4.67}, "wavenumbers_cm-1": "956i 64 71 76 101 127 144 154 164 184 243 271 293 302 314 320 349 355 360 366 400 418 426 475 537 558 565 584 695 725 806 816 825 841 859 921 928 973 991 1002 1016 1043 1057 1099 1112 1154 1194 1245 1330 1339 1352 1372 1401 1405 1421 1528 1736 2882 2910 2933 3002 3145 3147 3156 3160 3167", "to_the_nearest_spectators_Å": ["H10–O(l) 2.51", "H8–O(l) 2.68", "H10–O(l) 2.86"], "structure_Å": "Ru1 0.00 0.00 2.44; C2 -1.37 -1.66 2.95; H3 -1.66 -1.43 3.99; H4 -0.74 -2.56 2.96; C5 -2.67 -1.87 2.20; H6 -2.52 -3.12 1.21; H7 -3.30 -0.97 2.18; H8 -3.28 -2.63 2.72; C9 1.62 1.37 3.39; H10 2.41 1.87 2.83; C11 1.69 0.09 4.01; H12 2.54 -0.59 3.97; C13 0.45 -0.18 4.64; H14 0.21 -1.08 5.20; C15 -0.42 0.93 4.40; H16 -1.44 1.05 4.75; C17 0.31 1.89 3.62; H18 -0.06 2.85 3.27; C19 -1.57 1.07 1.71; O20 -2.32 1.94 2.13; C21 1.37 -1.25 1.43; O22 2.34 -1.87 1.96; Ru(s) -1.24 0.25 -0.05; Ru(s) 1.45 0.27 -0.03; Ru(s) -2.61 -2.04 -0.08; Ru(s) -2.61 2.57 -0.11; Ru(s) 0.07 -2.06 0.05; Ru(s) 2.84 -2.10 -0.12; O(l) 1.37 3.45 1.18; O(l) -5.23 -3.64 1.18; O(l) 4.13 3.47 1.20"}}, "notes": ["In RPBE the reactant lies above the free molecule at this structure, so barriers and rates from that state mean little there."], "run_times": ["a search for a fragment's layers with the learned potential PET-MAD (137 atoms): 3,325 s on 16 vCPUs (AMD EPYC).", "anneals by molecular dynamics, and relaxations with a learned potential, and not DFT (108 atoms): 91 s on one shared H100.", "relaxations with a learned potential, and not DFT (108 atoms): 1 s on one shared H100.", "rev-vdW-DF2 relaxation of a slab in our DFT code, 4 runs (108 atoms): 76 to 169 s each on 16 vCPUs (AMD EPYC).", "rev-vdW-DF2 single point on a slab in our DFT code, with a search for lower electronic states, 4 runs (108 to 130 atoms): 48 to 843 s each on 16 vCPUs (AMD EPYC).", "a search for a fragment's poses with the learned potential PET-MAD (122 atoms): 853 s on 16 vCPUs (AMD EPYC).", "a search for a step's saddles with the learned potential PET-MAD, 2 runs (122 to 130 atoms): 1,455 to 1,815 s each on 16 vCPUs (AMD EPYC, Intel Xeon).", "a search for a fragment's poses among spectators with the learned potential PET-MAD (130 atoms): 1,267 s on 16 vCPUs (AMD EPYC).", "rev-vdW-DF2 search for a saddle and its ends in our DFT code, with the learned potential PET-MAD choosing the steps (130 atoms): 2,280 s on 16 vCPUs (Intel Xeon).", "r²SCAN+rVV10 single point on a slab in our DFT code, with a search for lower electronic states, 2 runs (108 to 130 atoms): 355 to 403 s each on 16 vCPUs (AMD EPYC).", "optB88-vdW single point on a slab in our DFT code, with a search for lower electronic states, 2 runs (108 to 130 atoms): 111 to 225 s each on 16 vCPUs (AMD EPYC, Intel Xeon).", "RPBE single point on a slab in our DFT code, with a search for lower electronic states, 2 runs (108 to 130 atoms): 74 to 182 s each on 16 vCPUs (AMD EPYC, Intel Xeon).", "rev-vdW-DF2 force constants of an adsorbate by finite differences in our DFT code, 4 runs (130 atoms): 1,393 to 3,999 s each on 16 vCPUs (Intel Xeon)."]}